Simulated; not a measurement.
{"formula": "LaVO4", "space_group": "P2_1/c", "property": "relaxed structure and ground state", "method": {"name": "PBE+U (U = 2.4 eV on V)", "program": "dft", "in_general": "The crystal is relaxed with density functional theory in a plane-wave PAW code, using PBE+U, with spin. That is PBE, a GGA functional, with Dudarev's U of 2.4 eV on V, 2.8 eV on Cr, 3.9 eV on Mn, 3.5 eV on Fe, 3.32 eV on Co, 6.2 eV on Ni, 4.38 eV on Mo and 6.2 eV on W. DFT starts from a learned potential's guess (PET-MAD or PET-OMat) where that lies near the starting structure, and from the starting structure too where the guess goes far. A few collinear magnetic orders are tried wherever a moment survives, and the relaxation keeps the starting symmetry unless such an order, or an order of the orbitals, lowers it. All this is at 0 K, for perfectly ordered crystals, without zero-point energy, spin–orbit coupling or long-range dispersion forces. Each U acts on the metal's d orbitals, made orthogonal to its neighbours' orbitals. The values are those that Wang et al. use (2021, Sci. Rep. 11, 15496), but we refitted V's, Cr's and Fe's to measured enthalpies, since theirs act on other orbitals and are too strong on these. With a U the d electrons can settle in several states, so the DFT code searches for the lowest within the cell. Where its orbitals have less symmetry than the crystal, the atoms are free to follow.", "caveats": ["The reference energies of O₂, F₂, Cl₂ and each metal with a U, and most values of U, were fitted to measured formation enthalpies, which may have included this crystal's."]}, "structure": {"cell": {"a": 6.77, "b": 7.342, "c": 8.455, "beta": 125.52}, "sites": [["La", "4e", 0.1802, 0.1542, 0.2794], ["V", "4e", 0.3127, 0.6632, 0.1992], ["O", "4e", 0.1136, 0.656, 0.6139], ["O", "4e", 0.1765, 0.0026, 0.7521], ["O", "4e", 0.3464, 0.6024, 0.021], ["O", "4e", 0.3922, 0.2175, 0.1174]], "relaxed_in": "PBE+U (U = 2.4 eV on V)", "starting_structure": "a measured one from the Crystallography Open Database", "before_relaxation": {"space_group": "P2_1/c", "cell": {"a": 6.725, "b": 7.283, "c": 8.399, "beta": 125.8}, "sites": [["La", "4e", 0.1726, 0.1572, 0.2762], ["V", "4e", 0.3143, 0.6648, 0.1992], ["O", "4e", 0.1102, 0.6564, 0.6143], ["O", "4e", 0.1829, 0.0021, 0.7554], ["O", "4e", 0.3413, 0.605, 0.0171], ["O", "4e", 0.3902, 0.2205, 0.1179]]}}, "values": {"volume_Å3_per_atom": 14.25, "density_g_per_cm3": 4.93, "formation_energy_eV_per_atom": -3.171, "band_gap_eV": 3.54, "least_direct_gap_eV": 3.62, "magnetic_order": "none"}, "measured": ["Measured at an unlisted temperature: a = 6.725 Å, b = 7.283 Å, c = 8.399 Å and β = 125.80° (Journal of Applied Crystallography, 2010; COD 2300278). The relaxed volume is 2.5% larger. In the measured cell, the relaxed fractional coordinates put every atom within 0.05 Å of its measured place."], "notes_on_the_results": {"notes": ["Relaxed LaVO₄: space group P2_1/c, 24 atoms in the primitive cell, 14.25 Å³ per atom, 4.93 g/cm³", "Neighbours: La has 9 O at 2.51 to 2.97 Å [1 more O at 3.44 Å]. V has 4 O (1 at 1.71, 2 at 1.72 and 1 at 1.74 Å) [VO₄ tetrahedron, angles 100 to 116°]. O1 has 1 V at 1.72 Å and 3 La (1 at 2.57, 1 at 2.71 and 1 at 2.97 Å). O2 has 1 V at 1.74 Å and 2 La at 2.53 and 2.55 Å. O3 has 1 V at 1.71 Å and 2 La at 2.51 and 2.64 Å. O4 has 1 V at 1.72 Å and 2 La at 2.52 and 2.54 Å. The shortest La–V distance is 3.33 Å.", "Formation energy: −3.171 eV per atom, from double hcp La (space group P6_3/mmc), V's fitted energy and O₂'s fitted energy.", "Magnetism: no moments survive from a start with parallel spins.", "Occupations of the d shells' natural orbitals, out of 1 for each spin, with U = 2.4 eV on V: V, 0.36 × 2, 0.34, 0.29, 0.28 in both spins.", "Band gap (PBE+U): 3.54 eV, indirect, from the zone-boundary point k = (0.5, 0, 0) to a point near k = (0.5, 0.38, 0). The least direct gap is 3.62 eV, at a point near k = (0.33, 0.11, 0.2). Here k is in the reciprocal axes of the conventional cell."]}, "run_times": {"this_calculation": ["The learned potential PET-OMat, first guess at the structure, which DFT may not use (24 atoms): 13 s on 4 vCPUs (AMD EPYC).", "PBE+U single point (24 atoms, 36 k-points, spin-polarised): 23 s on 4 vCPUs (AMD EPYC).", "PBE+U single point (24 atoms, 120 k-points): 8 s on 16 vCPUs (AMD EPYC).", "PBE+U relaxation (24 atoms, 36 k-points, 6 steps): 7 s on 16 vCPUs (AMD EPYC).", "PBE+U single point with band energies, 2 runs (24 atoms, 120 k-points): 27 s (bands at 90 k-points) and 29 s (bands at 46 k-points) on 16 vCPUs (AMD EPYC).", "Together these used 21 vCPU-minutes."]}}